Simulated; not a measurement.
{"formula": "KNaZnS2", "space_group": "C2/c", "property": "band gap", "method": {"name": "HSE06, without phonons or spin–orbit coupling, but for the values that name the coupling", "program": "dft", "known_error": "In our tests on 150 semiconductors to which it gave 1 to 4 eV, HSE06 missed the measured gap by 0.3 eV on average, and was up to about 1 eV too narrow in ionic ones."}, "values": {"band_gap_eV": 3.52, "gap_type": "direct", "valence_top_at": "Γ", "conduction_bottom_at": "Γ", "least_direct_gap_eV": 3.52, "band_gap_with_spin_orbit_eV": 3.51}, "structure": {"cell": {"a": 8.36, "b": 11.111, "c": 6.434, "beta": 126.46}, "sites": [["K", "4e", 0, 0.1231, 0.25], ["Na", "4e", 0, 0.7664, 0.25], ["Zn", "4e", 0, 0.4946, 0.25], ["S", "8f", 0.1883, 0.3923, 0.1469]], "relaxed_in": "r²SCAN+rVV10", "starting_structure": "a calculated one, made by putting other elements into a structure from the Materials Project or the Crystallography Open Database and relaxing it with the learned potential PET-OMat"}, "ground_state": {"method": "r²SCAN+rVV10", "program": "dft", "energy_above_hull_meV_per_atom": 31, "band_gap_eV": 2.91, "magnetic_order": "none"}, "notes_on_the_results": {"notes": ["The gap with spin–orbit coupling is HSE06's, less the 0.01 eV that the coupling takes from the gap in r²SCAN on this structure."]}, "run_times": {"this_property": ["HSE06 single point with band energies (10 atoms, 40 k-points, bands at 5 k-points): 17 s on 16 vCPUs (Intel Xeon).", "r²SCAN single point, 2 runs (10 atoms): 5 s (36 k-points) and 9 s (168 k-points) on 4 vCPUs (AMD EPYC).", "r²SCAN single point with band energies (10 atoms, 36 k-points, bands at 92 k-points): 9 s on 16 vCPUs (Intel Xeon).", "r²SCAN single point with band energies (10 atoms, 36 k-points, bands at 5 k-points): 5 s on 4 vCPUs (AMD EPYC).", "r²SCAN+SOC single point with band energies (10 atoms, 36 k-points, with a search for the band edges over many further k-points): 15 s on 16 vCPUs (Intel Xeon).", "Together these used 12 vCPU-minutes.", "Of these, the runs added for a study of the band edges with spin–orbit coupling (methods run: r²SCAN, r²SCAN+SOC) used 7.7 vCPU-minutes.", "A calculation may also rest on runs that weren't added for it."]}}